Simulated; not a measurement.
{"formula": "Li5IrO6", "space_group": "C2/m", "property": "magnetic ground state among collinear orders", "method": {"name": "r²SCAN", "program": "The DFT code, and the DFT code for spin–orbit coupling, in r²SCAN's locally collinear form", "known_error": "On oxides and halides that come out as metals without a U in our tests, it told rightly whether a magnet has a net moment or is an antiferromagnet in 25 of 44, and gave moments to 32 of 38 that have no magnetic order. Its competing phases and elements may have used any of our builds. Put on one zero, their energies agreed within 0.13 meV per atom in nine of ten, but about one magnetic run in fifty ended in another state."}, "notes": ["The moments are spins alone, and a site's is that within a sphere whose radius is about 0.4 of its atom's shortest bond. That holds only a third to three quarters of a 4d or 5d ion's spin.", "A label such as O1 counts that element's sites, in the structure's order.", "The values with spin–orbit coupling rest on a further run, with no atom moved and the spins started along c. All the others leave it out.", "The polarisation is averaged over about 0.1 eV.", "Without a U, r²SCAN can turn an insulating oxide or halide with moments into a metal.", "The magnetic orders were compared without spin–orbit coupling, which is strong on Ir, and can change which is lowest.", "r²SCAN can give a metal moments that are too large, or that the real one lacks, and can choose the wrong order."], "caution": "Some of these results are doubtful; see the notes after them.", "structure": {"cell": {"a": 5.027, "b": 8.701, "c": 4.977, "beta": 109.99}, "sites": [["Li", "2a", 0, 0, 0], ["Li", "4g", 0, 0.3212, 0], ["Li", "4h", 0, 0.1678, 0.5], ["Ir", "2d", 0, 0.5, 0.5], ["O", "4i", 0.2709, 0, 0.732], ["O", "8j", 0.234, 0.345, 0.7373]], "relaxed_in": "r²SCAN", "starting_structure": "a calculated one from the Alexandria database"}, "values": {"magnetic_order": "ferromagnetic", "kind_of_order_is_decided_in_this_method": true, "net_moment_μB_per_formula_unit": 2.0, "magnetisation_T": 0.23, "site_moments_μB": {"Ir": 0.79, "O1": 0.1, "O2": 0.13}, "spin_polarisation_at_fermi_level_percent": 100, "whole_band_gap_of_the_insulating_spin_eV": 0.95, "with_spin_orbit": {"sizes_of_spin_moments_μB": {"Ir": 0.72}, "net_spin_moment_μB_per_formula_unit": 1.84}, "without_it_on_the_same_k_points": {"sizes_of_spin_moments_μB": {"Ir": 0.8}, "net_spin_moment_μB_per_formula_unit": 2.0}, "list_of_orders": [{"order": "parallel spins", "energy_meV_per_magnetic_atom": 0}, {"order": "spins opposed in none of the Ir–Ir pairs at 4.98 Å, 2/3 at 5.03 Å and half at 5.74 Å", "energy_meV_per_magnetic_atom": 10.8}, {"order": "spins opposed in none of the Ir–Ir pairs at 4.98 Å, 2/3 at 5.03 Å and none at 5.74 Å", "energy_meV_per_magnetic_atom": 10.9}, {"order": "spins opposed in none of the Ir–Ir pairs at 4.98 Å, 2/3 at 5.03 Å and all at 5.74 Å", "energy_meV_per_magnetic_atom": 14.0}, {"order": "spins opposed in all of the Ir–Ir pairs at 4.98 Å, 2/3 at 5.03 Å and all at 5.74 Å", "energy_meV_per_magnetic_atom": 33}]}, "ground_state": {"method": "r²SCAN", "program": "The DFT code, and the DFT code for spin–orbit coupling, in r²SCAN's locally collinear form", "energy_above_hull_meV_per_atom": 0}, "notes_on_the_results": {"notes": ["By their coarse meshes of k-points, the list's energies can be several meV off.", "This is the lowest state found from eight collinear starts. The list's distances and energies, per Ir, are from rougher runs with fewer k-points, on the structure relaxed from parallel spins. With the two compared states relaxed and with the full k-points, the best other state of short period (spins opposed in none of the pairs at 4.98 Å, 2/3 at 5.03 Å and all at 5.74 Å) lies 9.9 meV per Ir higher. An order that turns over less often, as with two layers up and two down, or unevenly, as with one spin in four, lies closer to parallel spins, at +9.1 meV per Ir with the full k-points, but isn't counted as the best other state. The list leaves out further states, from +42 up.", "It is a half-metal, with its gap in the minority spin.", "The spins' common axis was held where it started, and another may be lower in energy.", "With spin–orbit coupling, Ir's spin density can point many ways within each atom, and r²SCAN has no unique form for that. The run with it takes the locally collinear form, which follows the spin's direction at each point. The gap and Ir's spin can depend strongly on that choice, and on the code. The projected form, which is the DFT code's default and takes only the spin along one axis, tends to give narrower gaps, and the multicollinear form wider ones. None is known to be the most accurate.", "The integral of the spin density's size, whatever its direction, is 1.93 μB per formula unit with the coupling and 2.09 without it."]}}